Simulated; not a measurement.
{"molecule": "Pt(CO)2(CNMe)", "what": "How dicarbonyl(methyl isocyanide)platinum ionises, takes up an electron and breaks into ions, in the gas", "formula": "C4H3NO2Pt", "ligands": {"CO": "carbonyl", "CNMe": "methyl isocyanide"}, "about": "Each species is calculated as one molecule in vacuum, in its lowest form found. Molecules are chosen to fill series, and some have never been made.", "series": ["The ions of M(CO)2(CNMe), in the gas", "The ions of Pt(CO)2L (L neutral), in the gas", "Ions by the loss of CO from M(CO)2(CNMe), in the gas", "Ions by the loss of CO from Pt(CO)2L (L neutral), in the gas", "Ions by the loss of CNMe from M(CO)2(CNMe), in the gas", "Ions by the loss of L from Pt(CO)2L (L neutral), in the gas"], "method": {"program": "PySCF 2.15.1, with density fitting. Our own code converges most of its orbitals, by direct minimisation, moves the atoms, and does some of its sums in a faster order.", "structures": "Relaxed in ωB97X-D3(BJ) and def2-TZVP (def2-SVP on C and H past 12 atoms), with core potentials beyond Kr, and with diffuse s and p functions for an anion. Differences of its forces gave the harmonic vibrations. Hirshfeld's charges and spins rest on spherical, spin-restricted Hartree–Fock atoms in their ground configurations, with fractional fillings.", "search": "A neutral's shapes, conformers and spins were searched with the learned potential OrbMol-v2, and then with DFT. Each ion was relaxed in its likely spins, first in def2-SVP, from the neutral's structure, from forms that the potential proposed and, with up to 8 atoms, from stretched and bent ones. It's the lowest form that any start reached, even if its bonds changed. Other isomers weren't searched for, and may lie lower.", "energies": "Differences of single points on those structures, with all electrons and scalar relativity (X2C), in x2c-TZVPPall with diffuse s, p and d functions (on H, x2c-TZVPall with a diffuse s). Each electronic state is the lowest found in ωB97X-D3(BJ), and the other methods start from it. Open shells are unrestricted, and so is a singlet where that was found to lower it. The main method is ωB97M-V, whose VV10 term is added after convergence, and B2GP-PLYP is a double hybrid. Each species has the spin that is lowest in ωB97M-V, unless all three other functionals put another lower. PBE0, and r²SCAN more so, tend to spread a hole or an extra electron too widely, which makes such ions too stable. An anion counts only if it holds its electron, in ωB97M-V and at its own structure, since the energy of one that doesn't depends on the basis.", "CCSD(T)": "On BHandHLYP's determinant of the same state, in x2c-QZVPPall with diffuse s to f functions (on H, x2c-TZVPPall with diffuse s and p). The empty orbitals are cut to the natural ones with fillings over about 10⁻⁴, and MP2 adds the rest. The valence is correlated, with the outer core of groups 1 to 12 and the filled d shell of groups 13 and 14. It isn't extrapolated to a complete basis.", "shared_terms": "Every method's value includes the same spin–orbit shift, from two-component X2C with Boettger's screening, in a split-valence basis, with 30% exact and 70% non-collinear Slater exchange, whose spin part is scaled where a transition metal's spin would otherwise change. In tests that scaling itself lowered a state by up to 0.14 eV (2% of an ionisation energy), and which states had it isn't recorded. The shift can also miss much of a degenerate level's lowering, which matters most in small radicals of heavy metals. Adiabatic values and thresholds are for 0 K, with the same unscaled zero-point energies. Vertical ones have none. An affinity is positive where the anion lies below the neutral.", "neutrals_whose_search_was_refined_in_PBE0-D3(BJ)_in_dft": ["Pt(CO)2(CNMe)", "CO", "Pt(CO)2", "CNMe"]}, "checks_against_measurements": ["On 24 measured vertical ionisation energies of transition metals' compounds (d⁰ and d¹⁰ halides and oxides, metallocenes and two carbonyls), ωB97M-V is off by a mean of 0.22 eV (2.3%), which passes the limit of 5% that was set beforehand, as do its trends. It had no case like this one, so this counts as unchecked.", "On 23 measured adiabatic ionisation energies of transition metals' compounds (small oxides, carbonyls, Cp compounds and three monofluorides), ωB97M-V is off by a mean of 0.22 eV (2.9%), which passes the limit of 5% that was set beforehand, as do its trends. It had no case like this one, so this counts as unchecked.", "On 36 measured adiabatic electron affinities of transition metals' compounds (mostly oxides and carbonyls, with only two halides), ωB97M-V is off by a mean of 0.20 eV (9.8%), which passes the limit of 12% that was set beforehand, as do its trends. It had no case like this one, so this counts as unchecked.", "On 14 measured vertical detachment energies (two thirds of them of metal halides' closed-shell anions), ωB97M-V is off by a mean of 0.13 eV (2.7%), but that is too few to judge. It gave no value for 1 more. Its mean signed error is -2.0%, and its largest is 0.22 eV. Its differences between related molecules are 17% off, and 5 of the 5 that are clearly not zero have the right sign. The other methods' mean errors are PBE0-D3(BJ) 11.1% on 14, r²SCAN-D4 15.0% on 14, B2GP-PLYP-D3(BJ) 5.4% on 14, CCSD(T) 1.2% on 14.", "On 16 measured thresholds of dissociative ionisation (of halomethanes, three hydrides and three carbonyls), ωB97M-V is off by a mean of 0.25 eV (2.1%), which passes the limit of 3% that was set beforehand, as do its trends. It had no case like this one, so this counts as unchecked.", "Vertical affinities and the other thresholds have no check of their own."], "check_of_the_search": "120 of these molecules, of up to 25 atoms, were drawn at random and calculated again from other starts, with twice the search. Of 63 main-group ones, 59 kept their ionisation energies and adiabatic affinity within 0.05 eV (about 0.5% of an ionisation energy), and in 1 a value changed by over 0.2 eV or only one search found the ion. Of 57 with a transition metal, 54 kept their ionisation energies and adiabatic affinity within 0.05 eV (about 0.5% of an ionisation energy), and in none a value changed by over 0.2 eV or only one search found the ion.", "check_in_a_second_code": "Psi4 1.11 repeated ωB97M-V's single points for 56 small molecules drawn at random, from its own first guess and with no search for the electronic state. Of 99 adiabatic ionisation energies and affinities, 88 agree within 0.02 eV (about 0.2% of an ionisation energy, or 1% of an affinity), and 9 differ by over 0.1 eV. In 8 of those Psi4's total energies are the higher, as they would be if it stopped in a higher state. The median difference is 0.3 meV. ", "doubts": ["Some of these results are doubtful; see the notes after them."], "ionisation": {"vertical_ionisation_energy": {"eV": {"ωB97M-V": 8.18, "PBE0-D3(BJ)": 8.27, "r²SCAN-D4": 8.29, "B2GP-PLYP-D3(BJ)": 8.41, "CCSD(T)": 8.24}, "agreement": "They agree on its sign, and span 0.23 eV (3% of ωB97M-V's).", "of_which_eV": {"spin–orbit": -0.17}}, "adiabatic_ionisation_energy": {"eV": {"ωB97M-V": 7.32, "PBE0-D3(BJ)": 7.47, "r²SCAN-D4": 7.59, "B2GP-PLYP-D3(BJ)": 7.58, "CCSD(T)": 7.39}, "agreement": "They agree on its sign, and span 0.27 eV (4% of ωB97M-V's).", "of_which_eV": {"zero-point": 0.02, "spin–orbit": 0.0}}, "the_ion's_relaxation_from_the_neutral's_structure_in_ωB97M-V_eV": -1.05, "the_orbital_that_is_emptied_in_ωB97M-V": {"percent_on": {"Pt 5d": 53, "C 2s": 14, "C 2p": 13, "N 2p": 8, "O 2p": 6, "beyond the free atoms' filled and partly filled shells": 5}, "rms_radius_Å": 1.8, "without_that_electron_it_is_a": "doublet"}}, "attachment": {"vertical_electron_affinity": {"eV": {"ωB97M-V": 0.26, "PBE0-D3(BJ)": 0.5, "r²SCAN-D4": 0.62, "B2GP-PLYP-D3(BJ)": 0.39, "CCSD(T)": 0.32}, "agreement": "They agree on its sign, and span 0.36 eV (138% of ωB97M-V's).", "of_which_eV": {"spin–orbit": 0.01}}, "adiabatic_electron_affinity": {"eV": {"ωB97M-V": 0.62, "PBE0-D3(BJ)": 0.91, "r²SCAN-D4": 1.13, "B2GP-PLYP-D3(BJ)": 0.81, "CCSD(T)": 0.76}, "agreement": "They agree on its sign, and span 0.51 eV (82% of ωB97M-V's).", "of_which_eV": {"zero-point": 0.03, "spin–orbit": 0.03}}, "anion's_vertical_detachment_energy": {"eV": {"ωB97M-V": 1.2, "PBE0-D3(BJ)": 1.43, "r²SCAN-D4": 1.54, "B2GP-PLYP-D3(BJ)": 1.31, "CCSD(T)": 1.24}, "agreement": "They agree on its sign, and span 0.34 eV (28% of ωB97M-V's).", "of_which_eV": {"spin–orbit": 0.01}}, "the_ion's_relaxation_from_the_neutral's_structure_in_ωB97M-V_eV": -0.31, "the_extra_electron's_orbital_in_the_relaxed_anion_in_ωB97M-V": {"percent_on": {"C 2p": 65, "O 2p": 10, "N 2p": 8, "beyond the free atoms' filled and partly filled shells": 11}, "rms_radius_Å": 2.5, "without_that_electron_it_is_a": "singlet"}}, "breaking": {"a_threshold_is": "The least energy that an electron has to bring, for two parts at rest in their lowest forms. An ion can appear later than that, since no barrier or rate of breaking is calculated, and attachment happens only at the molecule's resonances, which aren't calculated either. A negative threshold means that the step gives out energy. To break a bond into neutrals or an ion pair, an electron usually has to excite the molecule first, which can take several eV more than the energy given. Only the breaks that are listed were calculated, and another, such as one within a ligand or the loss of H2 or HX, may need less.", "breaks": [{"parts": [{"species": "Pt(CO)(CNMe)", "name": "carbonyl(methyl isocyanide)platinum", "spins": {"Pt(CO)(CNMe)": "singlet", "Pt(CO)(CNMe)⁺": "doublet", "Pt(CO)(CNMe)⁻": "doublet"}, "in_ωB97M-V_eV": {"adiabatic ionisation energy": 7.65, "adiabatic electron affinity": 0.49}}, {"species": "CO", "name": "carbon monoxide", "spins": {"CO": "singlet", "CO⁺": "doublet"}, "in_ωB97M-V_eV": {"adiabatic ionisation energy": 14.21}, "notes": ["No form of CO⁻ was found that holds its electron and lies less than 1 eV above CO, in ωB97X-D3(BJ) and without zero-point energy."]}], "thresholds": [{"bond dissociation energy at 0 K": "Pt(CO)2(CNMe) → Pt(CO)(CNMe) + CO", "eV": {"ωB97M-V": 0.79, "PBE0-D3(BJ)": 0.99, "r²SCAN-D4": 1.12, "B2GP-PLYP-D3(BJ)": 0.87, "CCSD(T)": 0.67}, "agreement": "They agree on its sign, and span 0.45 eV (57% of ωB97M-V's).", "of_which_eV": {"zero-point": -0.06, "spin–orbit": 0.11}}, {"dissociative ionisation": "e⁻ + Pt(CO)2(CNMe) → Pt(CO)(CNMe)⁺ + CO + 2 e⁻", "eV": {"ωB97M-V": 8.44, "PBE0-D3(BJ)": 8.91, "r²SCAN-D4": 9.31, "B2GP-PLYP-D3(BJ)": 8.97, "CCSD(T)": 8.71}, "agreement": "They agree on its sign, and span 0.87 eV (10% of ωB97M-V's).", "of_which_eV": {"zero-point": -0.04, "spin–orbit": 0.02}, "dissociation_energy_of_Pt(CO)2(CNMe)⁺_into_these_in_ωB97M-V_eV": 1.11}, {"dissociative ionisation": "e⁻ + Pt(CO)2(CNMe) → Pt(CO)(CNMe) + CO⁺ + 2 e⁻", "eV": {"ωB97M-V": 15.01, "PBE0-D3(BJ)": 14.96, "r²SCAN-D4": 14.95, "B2GP-PLYP-D3(BJ)": 14.89, "CCSD(T)": 14.67}, "agreement": "They agree on its sign, and span 0.34 eV (2% of ωB97M-V's).", "of_which_eV": {"zero-point": -0.05, "spin–orbit": 0.11}, "dissociation_energy_of_Pt(CO)2(CNMe)⁺_into_these_in_ωB97M-V_eV": 7.68}, {"dissociative attachment": "e⁻ + Pt(CO)2(CNMe) → Pt(CO)(CNMe)⁻ + CO", "eV": {"ωB97M-V": 0.3, "PBE0-D3(BJ)": 0.29, "r²SCAN-D4": 0.26, "B2GP-PLYP-D3(BJ)": 0.33, "CCSD(T)": 0.11}, "agreement": "They agree on its sign, and span 0.22 eV (73% of ωB97M-V's).", "of_which_eV": {"zero-point": -0.11, "spin–orbit": 0.08}, "dissociation_energy_of_Pt(CO)2(CNMe)⁻_into_these_in_ωB97M-V_eV": 0.92}, {"ion pair": "e⁻ + Pt(CO)2(CNMe) → Pt(CO)(CNMe)⁻ + CO⁺ + e⁻", "eV": {"ωB97M-V": 14.51, "PBE0-D3(BJ)": 14.27, "r²SCAN-D4": 14.1, "B2GP-PLYP-D3(BJ)": 14.35, "CCSD(T)": 14.11}, "agreement": "They agree on its sign, and span 0.41 eV (3% of ωB97M-V's).", "of_which_eV": {"zero-point": -0.1, "spin–orbit": 0.08}}]}, {"parts": [{"species": "Pt(CO)2", "name": "dicarbonylplatinum", "spins": {"Pt(CO)2": "singlet", "Pt(CO)2⁺": "doublet", "Pt(CO)2⁻": "doublet"}, "in_ωB97M-V_eV": {"adiabatic ionisation energy": 8.71, "adiabatic electron affinity": 0.83}}, {"species": "CNMe", "name": "methyl isocyanide", "spins": {"CNMe": "singlet", "CNMe⁺": "doublet", "CNMe⁻": "doublet"}, "in_ωB97M-V_eV": {"adiabatic ionisation energy": 11.43, "adiabatic electron affinity, to CNMe⁻ (as loosely held pieces)": -0.23}, "notes": ["CNMe⁻ has 1 stretched or broken N–C bond (3.40 Å). Without the long bond, its pieces are CN (Hirshfeld charge -0.92) and CH3 (Hirshfeld charge -0.08).", "In the search's def2-SVP, the lowest form with the neutral's bonds is a doublet 0.9 eV higher, which may not be a minimum."]}], "thresholds": [{"bond dissociation energy at 0 K": "Pt(CO)2(CNMe) → Pt(CO)2 + CNMe", "eV": {"ωB97M-V": 1.13, "PBE0-D3(BJ)": 1.32, "r²SCAN-D4": 1.41, "B2GP-PLYP-D3(BJ)": 1.26, "CCSD(T)": 1.06}, "agreement": "They agree on its sign, and span 0.35 eV (31% of ωB97M-V's).", "of_which_eV": {"zero-point": -0.05, "spin–orbit": 0.12}}, {"dissociative ionisation": "e⁻ + Pt(CO)2(CNMe) → Pt(CO)2⁺ + CNMe + 2 e⁻", "eV": {"ωB97M-V": 9.84, "PBE0-D3(BJ)": 10.33, "r²SCAN-D4": 10.71, "B2GP-PLYP-D3(BJ)": 10.43, "CCSD(T)": 10.15}, "agreement": "They agree on its sign, and span 0.87 eV (9% of ωB97M-V's).", "of_which_eV": {"zero-point": -0.03, "spin–orbit": 0.04}, "dissociation_energy_of_Pt(CO)2(CNMe)⁺_into_these_in_ωB97M-V_eV": 2.52}, {"dissociative ionisation": "e⁻ + Pt(CO)2(CNMe) → Pt(CO)2 + CNMe⁺ + 2 e⁻", "eV": {"ωB97M-V": 12.57, "PBE0-D3(BJ)": 12.5, "r²SCAN-D4": 12.48, "B2GP-PLYP-D3(BJ)": 12.53, "CCSD(T)": 12.32}, "agreement": "They agree on its sign, and span 0.25 eV (2% of ωB97M-V's).", "of_which_eV": {"zero-point": -0.05, "spin–orbit": 0.12}, "dissociation_energy_of_Pt(CO)2(CNMe)⁺_into_these_in_ωB97M-V_eV": 5.25}, {"dissociative attachment": "e⁻ + Pt(CO)2(CNMe) → Pt(CO)2⁻ + CNMe", "eV": {"ωB97M-V": 0.31, "PBE0-D3(BJ)": 0.26, "r²SCAN-D4": 0.22, "B2GP-PLYP-D3(BJ)": 0.38, "CCSD(T)": 0.21}, "agreement": "They agree on its sign, and span 0.17 eV (55% of ωB97M-V's).", "of_which_eV": {"zero-point": -0.07, "spin–orbit": 0.04}, "dissociation_energy_of_Pt(CO)2(CNMe)⁻_into_these_in_ωB97M-V_eV": 0.93}, {"dissociative attachment": "e⁻ + Pt(CO)2(CNMe) → Pt(CO)2 + CNMe⁻ (as loosely held pieces)", "eV": {"ωB97M-V": 1.37, "PBE0-D3(BJ)": 1.63, "r²SCAN-D4": 1.51, "B2GP-PLYP-D3(BJ)": 1.43, "CCSD(T)": 1.22}, "agreement": "They agree on its sign, and span 0.41 eV (30% of ωB97M-V's).", "of_which_eV": {"zero-point": -0.3, "spin–orbit": 0.12}, "dissociation_energy_of_Pt(CO)2(CNMe)⁻_into_these_in_ωB97M-V_eV": 1.99}, {"ion pair": "e⁻ + Pt(CO)2(CNMe) → Pt(CO)2⁺ + CNMe⁻ (as loosely held pieces) + e⁻", "eV": {"ωB97M-V": 10.07, "PBE0-D3(BJ)": 10.64, "r²SCAN-D4": 10.81, "B2GP-PLYP-D3(BJ)": 10.6, "CCSD(T)": 10.31}, "agreement": "They agree on its sign, and span 0.74 eV (7% of ωB97M-V's).", "of_which_eV": {"zero-point": -0.28, "spin–orbit": 0.04}}]}], "notes": ["In ωB97M-V the lowest dissociative ionisation here is e⁻ + Pt(CO)2(CNMe) → Pt(CO)(CNMe)⁺ + CO + 2 e⁻, at 8.44 eV. It's the lowest in the other methods too.", "In ωB97M-V the lowest dissociative attachment here is e⁻ + Pt(CO)2(CNMe) → Pt(CO)(CNMe)⁻ + CO, at 0.30 eV. Another is lower in PBE0-D3(BJ) and r²SCAN-D4."]}, "structures": [{"species": "Pt(CO)2(CNMe)", "spin": "singlet", "in_ωB97X-D3(BJ)": {"parts": [{"part": "Pt", "count": 1, "Hirshfeld_charge_e": 0.1}, {"part": "CO", "count": 2, "distances_Å": {"Pt–C": 1.924}, "Hirshfeld_charge_e": -0.1}, {"part": "CNMe", "count": 1, "distances_Å": {"Pt–C": 2.008}, "Hirshfeld_charge_e": 0.1}], "angles_degrees": {"C–Pt–C": [119, 123]}, "zero_point_energy_eV": 1.718, "atoms_Å": "Pt 0.000 0.000 0.000; C -1.006 -0.413 -1.588; O -1.629 -0.665 -2.508; C -0.751 -0.111 1.768; O -1.226 -0.187 2.801; C 1.915 0.572 -0.200; N 3.021 0.900 -0.316; C 4.379 1.296 -0.466; H 4.473 2.355 -0.222; H 4.698 1.129 -1.495; H 5.003 0.713 0.211"}}, {"species": "Pt(CO)2(CNMe)⁺", "spin": "doublet", "⟨S²⟩_in_ωB97M-V": 0.75, "starts_relaxed": {"by the learned potential": 26, "by DFT": 3}, "in_ωB97X-D3(BJ)": {"parts": [{"part": "Pt", "count": 1, "Hirshfeld_charge_e": 0.36, "Hirshfeld_spin": 0.71}, {"part": "CO", "count": 1, "distances_Å": {"Pt–C": 1.985}, "Hirshfeld_charge_e": 0.16, "Hirshfeld_spin": 0.11}, {"part": "CO", "count": 1, "distances_Å": {"Pt–C": 1.97}, "Hirshfeld_charge_e": 0.15, "Hirshfeld_spin": 0.1}, {"part": "CNMe", "count": 1, "distances_Å": {"Pt–C": 2.018}, "Hirshfeld_charge_e": 0.33, "Hirshfeld_spin": 0.08}], "angles_degrees": {"C–Pt–C": [98, 164]}, "zero_point_energy_eV": 1.738, "atoms_Å": "Pt 0.000 0.000 0.000; C -0.700 -0.682 -1.728; O -1.096 -1.068 -2.704; C -1.616 -0.301 1.085; O -2.557 -0.490 1.666; C 1.853 0.500 -0.623; N 2.903 0.778 -0.990; C 4.222 1.132 -1.429; H 4.889 0.296 -1.223; H 4.541 2.018 -0.882; H 4.187 1.336 -2.498"}}, {"species": "Pt(CO)2(CNMe)⁻", "spin": "doublet", "⟨S²⟩_in_ωB97M-V": 0.76, "starts_relaxed": {"by the learned potential": 26, "by DFT": 3}, "in_ωB97X-D3(BJ)": {"parts": [{"part": "Pt", "count": 1, "Hirshfeld_charge_e": -0.02, "Hirshfeld_spin": 0.15}, {"part": "CO", "count": 2, "distances_Å": {"Pt–C": 1.894}, "Hirshfeld_charge_e": -0.3, "Hirshfeld_spin": 0.18}, {"part": "CNMe", "count": 1, "distances_Å": {"Pt–C": 1.953}, "Hirshfeld_charge_e": -0.37, "Hirshfeld_spin": 0.49}], "angles_degrees": {"C–Pt–C": [118, 124]}, "zero_point_energy_eV": 1.684, "atoms_Å": "Pt 0.000 0.000 0.000; C 0.063 0.492 1.828; O 0.107 0.826 2.937; C 0.836 0.984 -1.386; O 1.349 1.613 -2.213; C -1.021 -1.593 -0.484; N -1.695 -2.557 -0.787; C -3.110 -2.581 -1.115; H -3.551 -1.579 -1.054; H -3.247 -2.971 -2.128; H -3.637 -3.247 -0.425"}}], "notes_on_the_results": {"doubts": ["ωB97M-V is 0.41 eV from CCSD(T) for e⁻ + Pt(CO)2(CNMe) → Pt(CO)(CNMe)⁻ + CO⁺ + e⁻, so the main value is unsure."]}, "run_times": ["ωB97X-D3(BJ) relaxations of a neutral species, with its vibrations, and its single points in four functionals and with spin–orbit coupling, and its ions at that structure, its Hartree–Fock orbitals and its dipole in small fields, in PySCF, 2 runs (9 to 11 atoms): 695 to 1,346 s each on 8 vCPUs (AMD EPYC, Intel Xeon).", "CCSD(T) in a quadruple-zeta basis, in PySCF, 6 runs (11 atoms): 1,028 to 8,783 s each on 32 vCPUs (AMD EPYC, Intel Xeon).", "search over the ions' shapes, conformers and spins, with the learned potential OrbMol-v2, 4 runs (5 to 11 atoms): 18 to 50 s each on 4 vCPUs (AMD EPYC, Intel Xeon).", "ωB97X-D3(BJ) relaxations of a cation, with its vibrations, and its single points in four functionals and with spin–orbit coupling, in PySCF, 2 runs (9 to 11 atoms): 609 to 1,125 s each on 8 vCPUs (AMD EPYC, Intel Xeon).", "ωB97X-D3(BJ) relaxations of an anion, with its vibrations, and its single points in four functionals and with spin–orbit coupling, in PySCF, 2 runs (9 to 11 atoms): 863 to 1,971 s each on 8 vCPUs (AMD EPYC).", "search over shapes, conformers and spins, with the learned potential OrbMol-v2 (9 atoms): 21 s on 4 vCPUs (AMD EPYC).", "CCSD(T) in a quadruple-zeta basis, in PySCF, 11 runs (5 to 9 atoms): 146 to 2,905 s each on 16 vCPUs (AMD EPYC, Intel Xeon).", "ωB97X-D3(BJ) relaxations of a neutral species, with its vibrations, and its single points in four functionals and with spin–orbit coupling, and its ions at that structure, its Hartree–Fock orbitals and its dipole in small fields, in PySCF, 3 runs (2 to 6 atoms): 21 to 701 s each on 4 vCPUs (AMD EPYC).", "CCSD(T) in a quadruple-zeta basis, in PySCF, 5 runs (2 to 6 atoms): 7 to 83 s each on 4 vCPUs (AMD EPYC, Intel Xeon).", "ωB97X-D3(BJ) relaxations of a cation, with its vibrations, and its single points in four functionals and with spin–orbit coupling, in PySCF, 3 runs (2 to 6 atoms): 26 to 371 s each on 4 vCPUs (AMD EPYC, Intel Xeon).", "ωB97X-D3(BJ) relaxations of an anion, in PySCF (2 atoms): 14 s on 4 vCPUs (AMD EPYC).", "ωB97X-D3(BJ) relaxations of an anion, with its vibrations, and its single points in four functionals and with spin–orbit coupling, in PySCF, 2 runs (5 to 6 atoms): 338 to 632 s each on 4 vCPUs (AMD EPYC, Intel Xeon)."]}